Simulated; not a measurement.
{"formula": "LaV2Al20", "space_group": "Fd-3m", "property": "the elastic constants, and the bulk, shear and Young's moduli, in a hybrid", "method": {"name": "small strains in a hybrid, starting from the crystal as relaxed in r²SCAN0", "program": "dft", "run_in": "r²SCAN0", "in_general": "The crystal is strained slightly along each independent direction, in the hybrid that relaxed it and its own magnetic order. Each cell's atoms are relaxed on a coarse k-mesh, and r²SCAN's change of stress on a fine one corrects for that, except in a magnetic or correlated insulator, or where a strain nearly closes r²SCAN's gap. The moduli are Hill's means at 0 K. The DFT code relaxes the crystal and each strained cell's atoms, and gives the stresses. Our own scripts combine them and fit the constants.", "caveats": ["Those differ slightly, which adds to the error of any difference between the runs, and can by itself fail a check."]}, "caution": "Some of these results are doubtful; see the notes after them.", "structure": {"origin_choice": 2, "cell": {"a": 14.44}, "sites": [["La", "8a", 0.125, 0.125, 0.125], ["V", "16d", 0.5, 0.5, 0.5], ["Al", "16c", 0, 0, 0], ["Al", "48f", 0.4878, 0.125, 0.125], ["Al", "96g", 0.0583, 0.0583, 0.3266]], "relaxed_in": "r²SCAN0", "starting_structure": "a measured one from the Crystallography Open Database"}, "values": {"bulk_modulus_in_GPa": null, "shear_modulus_in_GPa": null, "Young's_modulus_in_GPa": null}, "notes_on_the_results": {"notes": ["There are no reliable elastic constants in r²SCAN0. A strained cell lies 4.6 meV per atom lower than it would if its stress were linear in the strain, so the stresses give no reliable elastic constants. That can happen where a strain lets an open shell's orbitals or spins settle into another state, or where the crystal is near an instability.", "A linear fit to the stresses all the same gives, in GPa, C₁₁ = 198, C₁₂ = 40.6, C₄₄ = 69.0 (atoms relaxed under strains of about 2%). Hill's mean of those gives a bulk modulus of 93.1 GPa and a shear modulus of 72.8 GPa. These numbers may be far off, and don't count as results."]}, "run_times": {"this_calculation": ["r²SCAN relaxation in a fixed cell for the elastic constants, 6 runs (46 atoms, 6×6×6 k-mesh, spin-polarised): from 1.9 min (3 steps) to 8.4 min (5 steps) on 16 vCPUs, summing to 26 min.", "r²SCAN0 relaxation in a fixed cell for the elastic constants, 2 runs (46 atoms, 2×2×2 k-mesh, spin-polarised, 4 steps): 9.3 to 21 min each on 16 vCPUs (AMD EPYC).", "r²SCAN0 relaxation in a fixed cell for the elastic constants, 2 runs (46 atoms, 2×2×2 k-mesh, spin-polarised, 5 steps): 19 to 27 min each on 32 vCPUs (AMD EPYC).", "r²SCAN single point for the elastic constants, 5 runs (46 atoms, 2×2×2 k-mesh): from 8 s to 28 s (spin-polarised) on 4 vCPUs (AMD EPYC), summing to 1.9 min.", "r²SCAN single point for the elastic constants, 4 runs (46 atoms, 16 k-points, spin-polarised): 14 to 24 s each on 16 vCPUs, summing to 70 s.", "r²SCAN single point for the elastic constants, 5 runs (46 atoms, 6×6×6 k-mesh): from 10 s to 3.9 min (spin-polarised) on 16 vCPUs, summing to 12 min.", "r²SCAN0 single point for the elastic constants, 2 runs (46 atoms, 16 k-points, spin-polarised): 20 to 24 min each on 32 vCPUs.", "Together these used 67 vCPU-hours."]}}